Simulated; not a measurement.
{"formula": "Ba3La3YTe8", "space_group": "R-3m", "property": "Bader charges", "method": {"name": "r²SCAN+rVV10, with Bader's analysis of the density", "program": "our DFT code", "known_error": "In our tests on over 100 crystals, our DFT code's and VASP's mean charges of an element differed by 0.01 e in the median, and by about 0.3 e at most, in perchlorates, where our DFT code's match a calculation with all the electrons."}, "notes": ["Sites are numbered by element in the order of the structure's list, and are given only where an element's atoms differ by 0.05 e or more.", "A Bader charge is not an oxidation state: in a salt it's usually smaller, and in an alloy it also counts how the atoms share the space.", "Our own script averages the atoms' charges, and gives any maximum of the density on a bond between two like atoms of a non-metal or metalloid to those atoms.", "Electrons between the atoms, as in an electride, count as an atom's unless the density has a maximum there.", "The values leave out spin–orbit coupling."], "structure": {"cell": {"a": 9.25, "c": 23.929}, "sites": [["Ba", "9d", 0.5, 0, 0.5], ["La", "9e", 0.5, 0, 0], ["Y", "3a", 0, 0, 0], ["Te", "6c", 0, 0, 0.2563], ["Te", "18h", 0.1622, 0.8378, 0.074]], "relaxed_in": "r²SCAN+rVV10", "starting_structure": "a calculated one from the Alexandria database"}, "values": {"mean_charges_e": {"Ba": 1.33, "La": 1.66, "Y": 1.85, "Te": -1.35}, "charges_of_unlike_sites_e": {"Te1": -1.41, "Te2": -1.34}, "mean_basin_volumes_Å3": {"Ba": 29.5, "La": 24.5, "Y": 17.2, "Te": 50.5}}, "ground_state": {"method": "r²SCAN+rVV10", "program": "our DFT code", "energy_above_hull_meV_per_atom": 41, "magnetic_order": "none"}, "notes_on_the_results": {"notes": ["The remaining notes are on the crystal's structure and ground state.", "The ground state's Fermi level lies about 0.7 eV above a gap of about 1.3 eV, with 2 electrons between them for every 15 atoms."]}, "run_times": {"this_property": ["Our DFT code, r²SCAN+rVV10 single point with Bader charges (15 atoms, 196 k-points): 26 s on 16 vCPUs (AMD EPYC)."]}}